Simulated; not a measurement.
{"formula": "Cd2ZnTe2Se", "space_group": "Cmc2_1", "property": "point defect", "of": {"defect": "N on Se's site"}, "method": {"name": "r²SCAN+rVV10 supercell at one k-point, searched from several starting structures in PBEsol, corrected for its size, and set against HSE06's band edges", "program": "VASP 6.6.1, with our DFT code for the band edges and the permittivity, and pydefect 0.10.1 for the correction", "known_error": "Twenty-four acceptors' levels were 0.26 eV from measured ones on average, and mostly too deep; formation energies were 0.5 eV off for Schottky and Frenkel pairs, nearly all in halides, and a like calculation of neutral oxygen vacancies was 0.8 eV off."}, "notes": ["Charges from +1 to −1 were calculated, in a supercell of 48 atoms whose images lie 10.4 Å apart. There, at one mean-value k-point, away from Γ, VASP relaxed nine defect structures with PBEsol, and then, with r²SCAN+rVV10, the best at each charge that the defect held. A relaxation stops, often at its first step in the second functional, once it is predicted to gain under 4 meV more in the first or 8 meV in the second, and that gain is counted. One that runs out of steps may have up to 50 meV left. The size correction (after Kumagai and Oba) uses a static permittivity of 10.0 to 10.5 by axis.", "N₂ is taken as no richer than at 1000 K and 1 bar, and all else is at 0 K.", "Only the nearest neighbours are listed, so longer bonds may be left out.", "The remaining notes are on the crystal's structure and ground state.", "The gap in r²SCAN+rVV10 is typically 20 to 30% too narrow, by our tests.", "With spin–orbit coupling a gap in r²SCAN+rVV10 is usually too narrow, so it needn't be nearer the real one than the gap without."], "caution": "Some of these results are doubtful; see the notes after them.", "values": {"host_band_gap_eV": 1.75, "stable_charges": [0, -1], "transition_levels": [{"charges": "0/-1", "above_valence_band_eV": 0.06, "below_conduction_band_eV": 1.69, "kind": "shallow acceptor"}], "formation_energy_with_fermi_level_at_valence_band_top_eV": {"0": 2.8, "-1": 2.86}, "formation_energy_with_fermi_level_in_mid_gap_eV": 1.98, "growth_for_these_energies": {"favours_the_defect": "most", "chemical_potentials_from_elements_at_0_K_eV": {"N": -1.03, "Se": -1.62}, "in_equilibrium_with": ["the phases into which the crystal would decompose, in its place", "elemental Cd", "N₂ gas at 1000 K and 1 bar", "solid CdTe from the Materials Project", "solid ZnSe from the Materials Project", "solid ZnTe from the Materials Project"]}}, "structure": {"cell": {"a": 13.283, "b": 7.594, "c": 7.158}, "sites": [["Cd", "8b", 0.1564, 0.1779, 0], ["Zn", "4a", 0, 0.3558, 0.4768], ["Te", "8b", 0.1562, 0.1794, 0.6063], ["Se", "4a", 0, 0.3562, 0.1321]], "relaxed_in": "r²SCAN+rVV10", "starting_structure": "a calculated one from the Alexandria database"}, "ground_state": {"method": "r²SCAN+rVV10", "program": "our DFT code", "energy_above_hull_meV_per_atom": 30, "magnetic_order": "none"}, "notes_on_the_results": {"notes": ["Aligned by the mean electrostatic potential, HSE06's valence-band top lies 0.24 eV below r²SCAN+rVV10's, and its conduction-band bottom 0.19 eV above r²SCAN+rVV10's, whose gap is 1.31 eV with the supercell's settings. These values leave out spin–orbit coupling, which narrows the ground state's gap by 0.20 eV. Unless it is said below, a deep level stays put while those edges move, so its depth changes by that edge's shift.", "The level (0/−1) is shallow: no deeper state of its hole was found by a search that began in PBEsol, and a hydrogen-like model with a calculated band mass of 0.47 free-electron masses binds it by roughly 0.061 eV.", "At a charge of −1, it has 2 Zn at 1.94 Å and 2 Cd at 2.21 Å, where Se had 2 Zn at 2.46 Å and 2 Cd at 2.65 Å.", "These energies put the crystal 30 meV per atom above its competing phases of other formulas, which is within the functional's error, so it is taken as level with them, which narrows the chemical potentials' range or fixes them.", "With the Fermi level at the valence-band top, the formation energy is 4.58 eV at a charge of +1. By these runs that charge is never stable, and in a larger cell the defect may not keep it."]}, "run_times": {"this_property": ["Our DFT code, r²SCAN single point, 2 runs (12 atoms): 11 s (36 k-points) and 20 s (120 k-points) on 4 vCPUs (AMD EPYC 9R45).", "Our DFT code, r²SCAN single point with band energies, 3 runs (12 atoms): from 31 s (64 k-points, bands at 4 k-points) to 43 s (36 k-points, bands at 51 k-points) on 4 vCPUs (Intel Xeon), summing to 1.9 min.", "Our DFT code, HSE06 single point (12 atoms, 48 k-points): 3.2 min on 16 vCPUs (AMD EPYC).", "Our DFT code, r²SCAN DFPT Γ-point phonons, permittivity and Born charges with their ground state (12 atoms, 72 k-points, 6×6×6 k-mesh for the density and further k-points of its own for the field's response): 3.8 min on 16 vCPUs (Intel Xeon).", "pydefect, finite-size charge corrections, 8 runs: 2 to 3 s each on 4 vCPUs, summing to 18 s.", "Its runs, timed or not, include those on the perfect crystal, and any on an element, but not those behind its hull of competing phases."]}}